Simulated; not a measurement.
{"formula": "BaZnAsF", "space_group": "P4/nmm", "property": "point defect", "of": {"defect": "As vacancy"}, "method": {"name": "DD-RSH-CAM supercell at one k-point, with the atoms held where r²SCAN left them after a search in PBEsol, and corrected for its size", "program": "VASP 6.6.1, with our DFT code for the band gap and the permittivities, and pydefect 0.10.1 for the correction", "known_error": "Seven anion vacancies' levels were 0.2 eV from measured ones on average."}, "notes": ["Charges from +3 to −1 were calculated, in a supercell of 48 atoms whose images lie 9.5 Å apart. There, at one mean-value k-point, away from Γ, VASP relaxed 13 defect structures with PBEsol, and then, with r²SCAN, the best at each charge that the defect held. A relaxation stops, often at its first step in the second functional, once it is predicted to gain under 4 meV more in the first or 8 meV in the second, and that gain is counted. One that runs out of steps may have up to 50 meV left. The size correction (after Kumagai and Oba) uses a static permittivity of 13.5 to 17.8 by axis."], "caution": "Some of these results are doubtful; see the notes after them.", "structure": {"origin_choice": 2, "cell": {"a": 4.234, "c": 9.566}, "sites": [["Ba", "2c", 0.25, 0.25, 0.3366], ["Zn", "2a", 0.75, 0.25, 0], ["As", "2c", 0.25, 0.25, 0.8455], ["F", "2b", 0.75, 0.25, 0.5]], "relaxed_in": "r²SCAN", "starting_structure": "a calculated one from the Materials Project"}, "values": {"host_band_gap_eV": 1.45, "stable_charges": [3, 2, 1, 0], "transition_levels": [{"charges": "+3/+2", "above_valence_band_eV": 0.19, "below_conduction_band_eV": 1.26}, {"charges": "+2/+1", "above_valence_band_eV": 0.26, "below_conduction_band_eV": 1.19}, {"charges": "+1/0", "above_valence_band_eV": 1.41, "below_conduction_band_eV": 0.04}]}, "ground_state": {"method": "r²SCAN", "program": "our DFT code", "energy_above_hull_meV_per_atom": 0, "magnetic_order": "none"}, "notes_on_the_results": {"notes": ["VASP then ran DD-RSH-CAM on five of the defect's structures and on the perfect cell, with the atoms held. Those are the states that were stable in r²SCAN or might become so, and the hybrid hasn't tested any other charge. The valence-band top is the perfect cell's highest level, moved by r²SCAN's step from its k-point to the true top, and the gap of 1.5 eV is DD-RSH-CAM's by our DFT code. DD-RSH-CAM's share of exact exchange falls from 100% at short range to 14% at long range, which is the inverse of the crystal's electronic permittivity, and is half way between at 0.4 Å.", "As the Fermi level rises through the gap, the defect's charge goes from +3 to +2, then +1, then 0. (+3/+2) lies 0.19 eV above the valence-band top and 1.26 eV below the conduction-band bottom. (+2/+1) lies 0.26 eV above the valence-band top and 1.19 eV below the conduction-band bottom. (+1/0) lies 1.41 eV above the valence-band top and 0.04 eV below the conduction-band bottom. No negative state was found to be stable in the gap (though the crossing (0/−1) lies only 0.11 eV inside the conduction band).", "Counting from the valence-band top, the study from r²SCAN's energies, in HSE06's gap of 1.0 eV, has (+1/0) at 0.97 eV. That puts (+1/0) 0.03 eV below HSE06's conduction-band bottom.", "At a charge of +3, its 4 nearest Zn (at first 2.58 Å away) move about 0.4 Å outwards. At a charge of +2, with one unpaired electron, its 4 nearest Zn (at first 2.58 Å away) move about 0.15 Å outwards. At a charge of +1, its 4 nearest Zn (at first 2.58 Å away) move about 0.1 Å inwards. At a charge of 0, with one unpaired electron and 55% of the atoms' spin on three Zn, its 4 nearest Zn (at first 2.58 Å away) move about 0.25 Å inwards.", "That near the valence-band top, and at so high a charge, (+3/+2) and (+2/+1) may not lie in the gap at all, given the error of the correction for the cell's size.", "The charge +2 is stable by only 0.04 eV, which is within this method's error, so it may not be stable at all. In our tests on seven alkali halides, DD-RSH-CAM's gap was within 0.45 eV of the measured one in five, and 0.8 and 1.3 eV too wide in the two fluorides. So this gap may be too wide, and levels may lie nearer one edge or both than is given.", "The remaining notes are on the crystal's structure and ground state.", "At its size, the gap in r²SCAN is typically 20 to 40% too narrow, by our tests, and can be under half the real one."]}, "run_times": {"this_property": ["Our DFT code, r²SCAN DFPT permittivity and Born charges with their ground state (8 atoms, 256 k-points, further k-points of its own for the field's response): 53 s on 16 vCPUs (AMD EPYC).", "Our DFT code, RPA@r²SCAN dielectric matrix at one q-point with its ground state (8 atoms, 4 k-points, 715 empty bands, 150 eV screening cutoff): 21 s on 16 vCPUs (AMD EPYC).", "Our DFT code, DD-RSH-CAM single point (8 atoms, 147 k-points): 65 s on 16 vCPUs (AMD EPYC).", "Our DFT code, r²SCAN single point (8 atoms, 64 k-points): 8 s on 4 vCPUs (AMD EPYC).", "Our DFT code, HSE06 single point (8 atoms, 147 k-points): 38 s on 16 vCPUs (AMD EPYC).", "Our DFT code, r²SCAN single point with band energies (8 atoms, 147 k-points, bands at 4 k-points): 7 s on 4 vCPUs (AMD EPYC).", "Our DFT code, r²SCAN DFPT Γ-point phonons, permittivity and Born charges with their ground state (8 atoms, 256 k-points, further k-points of its own for the field's response): 78 s on 16 vCPUs (AMD EPYC).", "pydefect, finite-size charge corrections, 18 runs: 2 to 3 s each on 4 vCPUs, summing to 51 s.", "Its runs, timed or not, include those on the perfect crystal, and the semilocal search for the defect's structures."]}}